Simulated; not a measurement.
{"formula": "TiPdAgAl", "space_group": "F-43m", "property": "relaxed structure and formation energy", "method": {"name": "r²SCAN", "program": "dft", "known_error": "On alloys and other crystals with few anions or none in our tests, it missed measured formation enthalpies by 0.05 eV per atom and volumes by 1.5% on average. Its competing phases and elements may have used any of our builds. Put on one zero, their energies agreed within 0.13 meV per atom in nine of ten, but about one magnetic run in fifty ended in another state."}, "notes": ["A learned potential took the relaxation's first steps, and DFT finished it. No distortion of lower symmetry was looked for, except any that an order of spins or orbitals brings, so the crystal may be unstable against one.", "The hull is built from a list of measured and predicted phases of these elements, in the same method. Most of those were relaxed by a learned potential and then loosely by DFT, which in a few left the potential's cell as it was.", "In our tests the cohesive energies of 22 transition metals missed by 0.4 eV per atom on average, and a compound carries its elements' errors in proportion.", "The states at the Fermi level are averaged over about 0.1 eV.", "The formation energy is relative to ω-Ti (lower in r²SCAN than its usual form), fcc Pd (ferromagnetic in r²SCAN, unlike the real metal; the moments lower that metal by about 10 meV per Pd atom), fcc Ag and fcc Al.", "Our list of phases has no other structure of this formula, so none was compared."], "values": {"formation_energy_eV_per_atom": -0.434, "energy_above_hull_meV_per_atom": 85, "cohesive_energy_eV_per_atom": 4.25, "band_gap_eV": 0.0, "states_at_fermi_level_per_eV_per_atom": 0.48, "unenhanced_sommerfeld_coefficient_mJ_per_K2_per_mol_of_atoms": 1.14, "density_g_per_cm3": 7.68, "volume_Å3_per_atom": 15.63, "magnetic_order": "none", "dimensions_of_bonding": 3, "is_polar": false, "nearest_neighbours_Å": {"Pd–Al": 2.73, "Ti–Ag": 2.73, "Ti–Pd": 2.73}, "neighbours": {"Ti": "4 Pd at 2.73 Å, 4 Ag at 2.73 Å and 6 Al at 3.15 Å", "Pd": "4 Ti at 2.73 Å, 4 Al at 2.73 Å and 6 Ag at 3.15 Å", "Ag": "4 Ti at 2.73 Å, 4 Al at 2.73 Å and 6 Pd at 3.15 Å", "Al": "4 Pd at 2.73 Å, 4 Ag at 2.73 Å and 6 Ti at 3.15 Å"}, "lowest_mixture_of_other_formulas": [{"formula": "TiPdAl", "space_group": "P6_3/mmc", "share_of_atoms": 0.75, "formation_energy_eV_per_atom": -0.691, "structure_is_by_analogy": true}, {"formula": "Ag", "share_of_atoms": 0.25}], "energy_above_that_mixture_meV_per_atom": 85}, "structure": {"cell": {"a": 6.301}, "sites": [["Ti", "4a", 0, 0, 0], ["Pd", "4c", 0.25, 0.25, 0.25], ["Ag", "4d", 0.75, 0.75, 0.75], ["Al", "4b", 0.5, 0.5, 0.5]], "relaxed_in": "r²SCAN", "before_relaxation": {"source": "a calculated one from the Alexandria database", "space_group": "F-43m", "cell": {"a": 6.346}, "sites": [["Ti", "4a", 0, 0, 0], ["Pd", "4c", 0.25, 0.25, 0.25], ["Ag", "4d", 0.75, 0.75, 0.75], ["Al", "4b", 0.5, 0.5, 0.5]]}}, "notes_on_the_results": {"notes": ["No lower state came from starting with parallel or opposed spins."]}, "run_times": {"relaxation_and_ground_state": ["The learned potential PET-MAD, first guess at the structure, which DFT may not use (4 atoms): 13 s on 4 vCPUs (AMD EPYC).", "r²SCAN single point, 7 runs: from 5 s (4 atoms, 5×5×5 k-mesh, spin-polarised) to 20 s (8 atoms, 256 k-points, spin-polarised, light settings) on 4 vCPUs, summing to 66 s.", "r²SCAN relaxation, 2 runs (4 atoms): 7 s (9×9×9 k-mesh, 5 steps) and 10 s (15×15×15 k-mesh, 2 steps) on 4 vCPUs.", "r²SCAN single point with band energies (4 atoms, 9×9×9 k-mesh, bands at 132 k-points): 9 s on 4 vCPUs (Intel Xeon).", "Together these used 7.0 vCPU-minutes."]}}